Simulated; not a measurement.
{"formula": "Rb3Ca4F12", "space_group": "Im-3", "property": "magnetic ground state among collinear orders", "method": {"name": "r²SCAN", "program": "dft", "known_error": "On oxides and halides that come out as metals without a U in our tests, it told rightly whether a magnet has a net moment or is an antiferromagnet in 25 of 44, and gave moments to 32 of 38 that have no magnetic order. Its competing phases and elements may have used any of our builds. Put on one zero, their energies agreed within 0.13 meV per atom in nine of ten, but about one magnetic run in fifty ended in another state."}, "notes": ["The moments are spins alone, and a site's is that within a sphere whose radius is about 0.4 of its atom's shortest bond.", "r²SCAN can give a metal moments that are too large, or that the real one lacks, and can choose the wrong order."], "caution": "Some of these results are doubtful; see the notes after them.", "structure": {"cell": {"a": 8.918}, "sites": [["Rb", "6b", 0, 0.5, 0.5], ["Ca", "8c", 0.25, 0.25, 0.25], ["F", "24g", 0, 0.2514, 0.2711]], "relaxed_in": "r²SCAN", "starting_structure": "a calculated one from the Alexandria database"}, "values": {"magnetic_order": "ferromagnetic", "kind_of_order_is_decided_in_this_method": false, "net_moment_μB_per_formula_unit": 1.0, "magnetisation_T": 0.033, "site_moments_μB": {"F": 0.08}, "spin_polarisation_at_fermi_level_percent": -99, "whole_band_gap_of_the_insulating_spin_eV": 7.79, "list_of_orders": [{"order": "parallel spins", "energy_meV_per_magnetic_atom": 0}, {"order": "no moments", "energy_meV_per_magnetic_atom": 3.7}]}, "ground_state": {"method": "r²SCAN", "program": "dft", "energy_above_hull_meV_per_atom": 76}, "notes_on_the_results": {"notes": ["By their coarse meshes of k-points, the list's energies can be several meV off.", "The polarisation is averaged over about 0.1 eV, and is negative since it favours the minority spin.", "The magnetic order is undecided, since the lowest states are too close to rank with confidence. One of them has no moments, and the values are for another.", "This is the lowest state found from eight collinear starts. The list's distances and energies, per F, are from rougher runs with fewer k-points, on the structure relaxed from parallel spins. With the full k-points, and relaxed only where that promised a gain, the best other state lies 3.7 meV per F higher.", "It is a half-metal, with its gap in the majority spin. The crystal's carriers and moments are those of holes in its anions' p bands. A functional without exact exchange spreads such holes too far, and so can a hybrid on the same symmetric structure. A real crystal would probably trap them, on single anions or in bonds between two, and not be a magnetic metal."]}}